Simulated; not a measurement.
{"material": "amorphous Zr₀.₆Ta₀.₄O₂.₂ on GaP", "family": "amorphous insulators on silicon, germanium and other cubic channels", "design": {"channel": "GaP", "host": "Zr", "guest": "Ta", "share": 0.4, "nitrogen": 0}, "what": "one cell of amorphous Zr₀.₆Ta₀.₄O₂.₂", "formula": "Ta12Zr18O66", "method": "Quenched from the melt with the learned potential PET-MAD, which also gave the vibrations, and relaxed with its cell in r²SCAN (our DFT code). The gap with vibrations is from one snapshot, so its difference from the gap at rest is noisy. A gap is at Γ. It passes over one filled level for every 20 anions, and up to as many empty ones that are spread over fewer than ten atoms. The optical permittivity is from r²SCAN in VASP.", "check_against_measurements": {"summary": "This method failed its check, against internal photoemission from one group on 12 channels and photoemission from seven groups on silicon. Between channels, a change in the insulator's conduction edge over the channel's valence edge was 0.68 eV off (root mean square), where 0.5 was allowed and predicting no change gives 0.70. A change of insulator was 0.69 eV off for electrons, against 0.64, and 0.87 for holes, against 0.92. Without silica, both were about twice as far off as predicting no change. Against internal photoemission, the conduction edges of insulators other than silica lay 0.5 eV too low on silicon, on average, and 0.5 eV too high on germanium. Barriers for holes were 0.7 eV too high on average, and Al₂O₃'s and HfO₂'s on silicon 0.9 to 2.3 eV too high. Nine of the alloy channels weren't compared, SiGe among them. The channel's gap, which the barrier for electrons subtracts, is unchecked, as are the density, the permittivity and the bonds.", "properties": {}}, "caveats": ["By our own rule, a cell is partly crystallised if its cations' strongest Bragg peak is over half a perfect crystal's. Glassy ones have 0.15 to 0.4 of it, and some lie between.", "The hybrid's gaps of these glasses can miss those of real films by about 2 eV either way. Silica's is 9.9 eV against a measured 8.9 (Afanas'ev and Stesmans, 2000)."], "quench_ps": 14.1, "partly_crystallised": false, "density_g_cm3": 6.256, "optical_permittivity_zz": 4.324, "gap_ev": {"r2scan": 4.211, "hse06": 5.306, "dielectric_dependent_pbe0": 5.899, "dielectric_dependent_pbe0_with_vibrations": 5.703}, "cations": {"Ta": {"anions_around": 5.75, "median_bond_angstrom": 1.963}, "Zr": {"anions_around": 6.778, "median_bond_angstrom": 2.162}}, "largest_force_left_ev_angstrom": 0.027, "structure_from_learned_potential": {"lattice_angstrom": [[11.009, 0.0, 0.0], [0.0, 11.009, 0.0], [0.0, 0.0, 11.009]], "sites_fractional": [["O", 0.5408, 0.4954, 0.1758], ["Ta", 0.4033, 0.5356, 0.2702], ["O", 0.7607, 0.3096, 0.2201], ["O", 0.2203, 0.1296, 0.7697], ["Zr", 0.4129, 0.187, 0.2709], ["O", 0.118, 0.1818, 0.525], ["O", 0.7226, 0.1966, 0.7514], ["Zr", 0.2721, 0.7866, 0.4634], ["O", 0.5373, 0.2603, 0.1402], ["O", 0.9799, 0.7455, 0.3037], ["O", 0.4211, 0.1933, 0.9186], ["O", 0.0308, 0.3408, 0.0948], ["O", 0.9266, 0.7302, 0.8316], ["O", 0.3436, 0.3747, 0.2987], ["Ta", 0.4211, 0.8377, 0.1764], ["Zr", 0.6272, 0.7188, 0.4435], ["O", 0.7705, 0.4783, 0.8033], ["O", 0.8503, 0.7438, 0.5874], ["Zr", 0.3285, 0.3017, 0.813], ["O", 0.386, 0.0194, 0.1696], ["O", 0.9773, 0.4476, 0.88], ["O", 0.3305, 0.6794, 0.6013], ["Zr", 0.0791, 0.7907, 0.9228], ["Zr", 0.8598, 0.3175, 0.7929], ["Zr", 0.4621, 0.8235, 0.6669], ["O", 0.498, 0.5924, 0.3933], ["O", 0.3047, 0.9242, 0.5899], ["O", 0.2623, 0.4816, 0.895], ["O", 0.577, 0.4377, 0.9322], ["O", 0.5781, 0.817, 0.2339], ["O", 0.8135, 0.0363, 0.0692], ["O", 0.2444, 0.0259, 0.9913], ["Zr", 0.9749, 0.1196, 0.4293], ["Ta", 0.6369, 0.3824, 0.0789], ["O", 0.6216, 0.6699, 0.6197], ["Zr", 0.8534, 0.5899, 0.9229], ["O", 0.454, 0.6789, 0.7923], ["O", 0.9592, 0.3315, 0.6436], ["Zr", 0.1813, 0.0092, 0.1868], ["O", 0.8088, 0.9363, 0.8187], ["O", 0.4169, 0.4573, 0.738], ["O", 0.2686, 0.3059, 0.6333], ["O", 0.9236, 0.9765, 0.5331], ["O", 0.098, 0.7878, 0.51], ["Zr", 0.738, 0.9266, 0.21], ["O", 0.7725, 0.1909, 0.4854], ["O", 0.4777, 0.8195, 0.4744], ["O", 0.4544, 0.1802, 0.6592], ["Zr", 0.7443, 0.0801, 0.9052], ["Ta", 0.8527, 0.6242, 0.2237], ["Zr", 0.6128, 0.2405, 0.5991], ["O", 0.8369, 0.0798, 0.2846], ["O", 0.9913, 0.248, 0.2948], ["O", 0.4207, 0.9568, 0.7917], ["O", 0.2055, 0.4933, 0.1389], ["Ta", 0.42, 0.0203, 0.9434], ["Zr", 0.589, 0.5352, 0.761], ["O", 0.17, 0.2855, 0.921], ["Ta", 0.9383, 0.8251, 0.4643], ["O", 0.3556, 0.1092, 0.4194], ["Zr", 0.2942, 0.1099, 0.5863], ["Ta", 0.1097, 0.1034, 0.9009], ["O", 0.6259, 0.4075, 0.6311], ["O", 0.7848, 0.524, 0.0889], ["Zr", 0.1395, 0.3545, 0.2578], ["Ta", 0.1172, 0.3685, 0.5843], ["O", 0.2474, 0.6241, 0.3514], ["Ta", 0.7628, 0.7988, 0.7327], ["Ta", 0.6965, 0.1947, 0.3303], ["Zr", 0.9031, 0.1988, 0.1264], ["O", 0.0573, 0.9523, 0.8467], ["O", 0.0692, 0.9986, 0.3321], ["O", 0.7681, 0.2721, 0.9913], ["O", 0.426, 0.8504, 0.0116], ["Ta", 0.1162, 0.4476, 0.9868], ["O", 0.6987, 0.6879, 0.8488], ["O", 0.77, 0.847, 0.3774], ["Zr", 0.1368, 0.6695, 0.2094], ["O", 0.9447, 0.1739, 0.8801], ["O", 0.7494, 0.6006, 0.35], ["O", 0.0501, 0.0911, 0.0795], ["O", 0.2293, 0.1922, 0.2181], ["Ta", 0.2987, 0.5942, 0.7507], ["O", 0.0004, 0.5353, 0.2422], ["O", 0.2131, 0.7183, 0.8356], ["O", 0.3623, 0.6735, 0.162], ["O", 0.1166, 0.419, 0.4278], ["O", 0.6076, 0.0613, 0.2686], ["O", 0.1599, 0.5124, 0.6701], ["O", 0.6338, 0.8933, 0.6711], ["O", 0.5911, 0.0249, 0.9749], ["O", 0.2741, 0.8556, 0.2861], ["O", 0.8129, 0.7678, 0.1321], ["O", 0.5547, 0.255, 0.4086], ["O", 0.1308, 0.8278, 0.0994], ["O", 0.0384, 0.6186, 0.0176]]}, "structure_after_r2scan": {"lattice_angstrom": [[10.734, 0.212, -0.106], [0.212, 10.984, -0.053], [-0.106, -0.053, 10.967]], "sites_fractional": [["O", 0.5211, 0.4989, 0.1544], ["Ta", 0.3892, 0.5302, 0.2726], ["O", 0.7664, 0.3219, 0.2106], ["O", 0.2923, 0.1005, 0.8156], ["Zr", 0.408, 0.1764, 0.2958], ["O", 0.112, 0.1683, 0.5506], ["O", 0.7309, 0.1889, 0.7492], ["Zr", 0.2607, 0.7765, 0.4641], ["O", 0.5534, 0.2604, 0.1693], ["O", 0.9795, 0.7455, 0.2858], ["O", 0.5046, 0.1596, 0.9162], ["O", 0.0345, 0.3366, 0.088], ["O", 0.9293, 0.7479, 0.8217], ["O", 0.3413, 0.367, 0.3034], ["Ta", 0.4118, 0.8275, 0.1868], ["Zr", 0.6299, 0.7348, 0.4299], ["O", 0.7447, 0.487, 0.8518], ["O", 0.8481, 0.7548, 0.5581], ["Zr", 0.3857, 0.3006, 0.8322], ["O", 0.3728, 0.9973, 0.224], ["O", 0.9747, 0.4652, 0.8825], ["O", 0.3332, 0.6715, 0.5961], ["Zr", 0.0833, 0.8066, 0.912], ["Zr", 0.843, 0.3307, 0.8003], ["Zr", 0.4655, 0.8105, 0.6543], ["O", 0.5007, 0.5906, 0.3779], ["O", 0.3064, 0.9198, 0.6005], ["O", 0.2666, 0.4874, 0.8899], ["O", 0.5331, 0.3899, 0.9317], ["O", 0.5797, 0.8035, 0.2249], ["O", 0.8142, 0.0401, 0.0484], ["O", 0.2678, 0.0468, 0.0261], ["Zr", 0.9643, 0.1338, 0.4403], ["Ta", 0.629, 0.3886, 0.0779], ["O", 0.6006, 0.6513, 0.5947], ["Zr", 0.8472, 0.62, 0.9336], ["O", 0.4562, 0.6746, 0.7912], ["O", 0.9451, 0.3474, 0.6488], ["Zr", 0.1722, 0.003, 0.2015], ["O", 0.7781, 0.9573, 0.8052], ["O", 0.4266, 0.4538, 0.7207], ["O", 0.2427, 0.2918, 0.692], ["O", 0.8972, 0.9904, 0.5295], ["O", 0.0866, 0.7932, 0.5128], ["Zr", 0.7152, 0.9421, 0.18], ["O", 0.7783, 0.2085, 0.4689], ["O", 0.4579, 0.8149, 0.4475], ["O", 0.4629, 0.2013, 0.6739], ["Zr", 0.6978, 0.0908, 0.9107], ["Ta", 0.8499, 0.6209, 0.2191], ["Zr", 0.6248, 0.2418, 0.5963], ["O", 0.8228, 0.0891, 0.2638], ["O", 0.9893, 0.2408, 0.2913], ["O", 0.4744, 0.9311, 0.795], ["O", 0.2083, 0.487, 0.139], ["Ta", 0.4218, 0.0052, 0.937], ["Zr", 0.595, 0.5449, 0.7407], ["O", 0.2164, 0.2848, 0.9408], ["Ta", 0.9365, 0.8493, 0.4385], ["O", 0.3616, 0.1202, 0.4538], ["Zr", 0.2917, 0.1079, 0.6148], ["Ta", 0.1309, 0.1206, 0.9175], ["O", 0.6751, 0.3991, 0.6466], ["O", 0.7712, 0.5189, 0.0872], ["Zr", 0.1338, 0.3561, 0.2628], ["Ta", 0.1093, 0.3694, 0.6049], ["O", 0.2382, 0.6114, 0.3528], ["Ta", 0.7779, 0.818, 0.7117], ["Ta", 0.6877, 0.2073, 0.3117], ["Zr", 0.9011, 0.202, 0.1171], ["O", 0.0862, 0.9728, 0.843], ["O", 0.043, 0.9868, 0.3435], ["O", 0.7618, 0.2657, 0.9809], ["O", 0.4025, 0.8487, 0.0214], ["Ta", 0.1227, 0.4449, 0.9843], ["O", 0.7029, 0.7057, 0.8136], ["O", 0.77, 0.8525, 0.3448], ["Zr", 0.1366, 0.6764, 0.1942], ["O", 0.9809, 0.2097, 0.8725], ["O", 0.746, 0.6033, 0.3455], ["O", 0.0522, 0.0893, 0.0752], ["O", 0.2211, 0.1827, 0.2412], ["Ta", 0.2987, 0.5906, 0.7494], ["O", 0.9966, 0.5255, 0.24], ["O", 0.2183, 0.7272, 0.8263], ["O", 0.3436, 0.6691, 0.1598], ["O", 0.1178, 0.3935, 0.4408], ["O", 0.5955, 0.0619, 0.2784], ["O", 0.1533, 0.523, 0.6635], ["O", 0.6383, 0.8738, 0.61], ["O", 0.5905, 0.9814, 0.0267], ["O", 0.2425, 0.8345, 0.2847], ["O", 0.8195, 0.7438, 0.0887], ["O", 0.5521, 0.26, 0.4164], ["O", 0.1236, 0.8427, 0.0905], ["O", 0.0522, 0.6282, 0.0161]]}, "run_times": ["r²SCAN and HSE06 on the channel's crystal in our DFT code (8 atoms): 15 s on 16 vCPUs (AMD EPYC).", "melt, quench and vibrations of the glass with PET-MAD, 6 runs (96 atoms): 2,016 to 2,925 s each on 4 vCPUs (AMD EPYC).", "r²SCAN relaxation of the glass in our DFT code, 6 runs (96 atoms): 234 to 653 s each on 16 vCPUs (AMD EPYC, Intel Xeon).", "levels of the glass in our DFT code, once with HSE06 and twice with dielectric-dependent PBE0, 6 runs (96 atoms): 194 to 673 s each on 16 vCPUs (AMD EPYC, Intel Xeon).", "melt and quench of the insulator on the channel with PET-MAD, 10 runs (212 atoms): 837 to 1,239 s each on 16 vCPUs (AMD EPYC).", "r²SCAN relaxation of the stack in our DFT code, 10 runs (212 atoms): 173 to 340 s each on 16 vCPUs (AMD EPYC, Intel Xeon)."]}